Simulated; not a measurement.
{"formula": "Fe5Ni6Zn", "space_group": "Immm", "property": "magnetocrystalline anisotropy and orbital moments", "method": {"name": "r²SCAN with spin–orbit coupling, in the projected form, by second variation, summed by tetrahedra", "program": "dft", "known_error": "On 20 ferromagnetic metals in our tests, given their measured structures and orders, it had the measured easy direction for 16 and the anisotropy constant within a factor of two for 10, but another order can reverse its sign. r²SCAN has no unique form for spins that can tilt. On 60 random magnets with small cells, in the DFT code but with smearing, older PAW data and coarser k-meshes, the spin–orbit part in its multicollinear form, which we trust less, differed from the projected form's by a median of 21%, and had the other sign for 6. In the projected form, second variation came within 10% of self-consistent runs for 56 of the 58 of those that had both."}, "notes": ["The anisotropy field is 2K/M, the magnetic hardness is √(K/μ₀M²), and the bound on the energy product is for a coercivity as large as that field.", "The anisotropy is for 0 K, and includes the dipolar energy. We haven't tested the orbital moments against measurements.", "An element's sites are numbered as they come in the structure.", "The remaining notes are on the crystal's structure and ground state.", "r²SCAN puts the magnetic metals Cr, Fe and Co too low in energy beside many of their compounds, so one that has been made can seem unstable, most of all where that element is among its competing phases.", "r²SCAN can give a metal moments that are too large, or that the real one lacks, and can choose the wrong order."], "caution": "Some of these results are doubtful; see the notes after them.", "values": {"anisotropy_constant_MJ_per_m3": 0.34, "anisotropy_energy_meV_per_magnetic_atom": 0.026, "easy_axis": "a", "hard_axis": "c", "direction_is_clear_of_the_k_point_error": true, "anisotropy_field_T": 0.54, "magnetic_hardness_parameter": 0.41, "bound_on_the_energy_product_kJ_per_m3": 446, "spin_magnetisation_T": 1.58, "orbital_moments_μB": {"spins along a": {"Fe1": 0.046, "Fe2": 0.054, "Fe3": 0.051, "Ni1": 0.045, "Ni2": 0.042}, "spins along b": {"Fe1": 0.052, "Fe2": 0.054, "Fe3": 0.057, "Ni1": 0.042, "Ni2": 0.042}}}, "structure": {"cell": {"a": 3.603, "b": 6.927, "c": 10.852}, "sites": [["Fe", "2a", 0, 0, 0], ["Fe", "4i", 0, 0, 0.3266], ["Fe", "4j", 0.5, 0, 0.1604], ["Ni", "4h", 0, 0.243, 0.5], ["Ni", "8l", 0, 0.2525, 0.1682], ["Zn", "2d", 0.5, 0, 0.5]], "relaxed_in": "r²SCAN", "starting_structure": "a calculated one from the Alexandria database"}, "ground_state": {"method": "r²SCAN", "program": "dft", "energy_above_hull_meV_per_atom": 25, "magnetic_order": "ferromagnetic"}, "notes_on_the_results": {"notes": ["Spin–orbit coupling is added to the collinear state by second variation. In r²SCAN the spin moments within atomic spheres are Fe1 2.98, Fe2 3.05, Fe3 2.95, Ni1 0.72, Ni2 0.75, Zn −0.05 μB. The magnetic atoms are taken to be those of Fe1, Fe2, Fe3, Ni1 and Ni2.", "The easiest direction is a. Spins along b cost 0.0259 meV per magnetic atom more, and along c, the hardest, 0.0276. The barrier between the first two is K = 0.337 MJ/m³, to within about 0.045 from the k-points and how they are summed.", "In meV per magnetic atom, the energy along b less that along a is made of +0.0055 from spin–orbit coupling in second variation with smearing, +0.0069 from removing the smearing and +0.0136 from the dipolar fields between the atoms (without a sample's shape). Half the change in each element's spin–orbit energy is Fe −0.0288, Ni +0.0333, Zn +0.0017. That splits what two elements cause together equally between them, and would add up to the first part if second order were exact. The shares leave out what removing the smearing adds, so they are at best a rough guide to which element causes the anisotropy.", "Orbital moments are means over a site's atoms, projected on orthogonalised (Löwdin) atomic orbitals, in second variation, and positive where parallel to the atom's spin.", "The elements' parts nearly cancel, so second variation may be far off a self-consistent result.", "The dipolar part is summed over the spin density of the run without spin–orbit coupling. It leaves out each atom's field on itself, taking an atom to be all the points that lie nearest to it. With touching spheres as the atoms, it would be +0.0133 meV per magnetic atom, in place of +0.0136.", "In its projected form, r²SCAN sees the spin density only along the direction that is being tested, so a tilt of the spins away from that direction has no exchange field.", "The finest k-mesh has 2,880 points. The directions' energies are summed on it by tetrahedra, which have no smearing but converge more slowly with the k-mesh. The density, the spin and orbital moments and the elements' shares have a Gaussian smearing of 0.1 eV. The PAW data and the cutoff, of 561 eV, are the defaults of the DFT code."]}, "run_times": {"this_property": ["r²SCAN single point (12 atoms, 360 k-points, spin-polarised): 35 s on 8 vCPUs (Intel Xeon).", "NumPy and SciPy, dipolar sum over the spin density: 6 s on 8 vCPUs (Intel Xeon).", "r²SCAN single point with force-theorem magnetic anisotropy, continued from the converged state (12 atoms, 360 k-points, 2,880-point k-mesh for the non-self-consistent bands, spin-polarised): 22 min on 8 vCPUs (Intel Xeon).", "Together these used 3.0 vCPU-hours."]}}